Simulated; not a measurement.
{"formula": "Sc4C2Sb", "space_group": "Cmcm", "property": "magnetic moments under pressure", "method": {"name": "r²SCAN, from cells of slightly less and more volume with the shape and atoms relaxed, at 0 K", "program": "dft", "known_error": "In our tests of r²SCAN on three strongly magnetic metals, the net moment's fall with pressure was within 12% of the measured one in two of them, but three times too small in YFe₂, and in 29 crystals whose d ln m/d ln V was 1 or more, another meta-GGA found no magnetic order in half, and typically differed by a factor of two in the rest."}, "notes": ["The values leave out spin–orbit coupling.", "The remaining notes are on the crystal's structure and ground state.", "r²SCAN can give a metal moments that are too large, or that the real one lacks, and can choose the wrong order."], "structure": {"cell": {"a": 3.507, "b": 11.481, "c": 11.977}, "sites": [["Sc", "4a", 0, 0, 0], ["Sc", "4c", 0, 0.411, 0.25], ["Sc", "8f", 0, 0.2576, 0.5997], ["C", "8f", 0, 0.365, 0.0583], ["Sb", "4c", 0, 0.1097, 0.25]], "relaxed_in": "r²SCAN", "starting_structure": "a calculated one from the Alexandria database"}, "values": {"log_moment_slope_with_log_volume": 0.35, "hydrostatic_bulk_modulus_GPa": 111}, "ground_state": {"method": "r²SCAN", "program": "dft", "energy_above_hull_meV_per_atom": 31, "magnetic_order": "antiferromagnetic"}, "notes_on_the_results": {"notes": ["With 2% less and more volume (steps of 0.02 in ln V), and the shape and atoms relaxed, in the same magnetic order, the pressure changes by +2.30 and −2.13 GPa, which is a bulk modulus of 111 GPa. Each 1% of volume changes a by 0.34%, b by 0.32% and c by 0.34%.", "The integral of the spin density's size, which is 0.12 μB per atom, changes by −0.68% when squeezed and by +0.70% when stretched, so d ln m/d ln V is 0.35."]}, "run_times": {"this_property": ["r²SCAN relaxation in a fixed cell, 6 runs (28 atoms, 180 k-points, spin-polarised): from 59 s (2 steps) to 2.2 min (4 steps) on 16 vCPUs (Intel Xeon), summing to 8.7 min."]}}